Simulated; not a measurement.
{"formula": "Ag2SnF8", "space_group": "C2/m", "property": "orbital make-up of the electronic states", "method": {"name": "r²SCAN, with Löwdin's projections of the states", "program": "our DFT code", "known_error": "In our tests on 61 crystals, our DFT code and VASP agreed within 0.05 eV on a centre and 1 point on a share nine times in ten, but another choice of orbitals often changes a share by 10 to 60% of itself, and typically moves a centre by 0.1 eV, or by 0.3 for an early metal's d and 0.7 for a metal's p."}, "notes": ["Our DFT code projects the states on free atoms' orbitals, made orthogonal by Löwdin's method, and our own script averages over energy, so counts and shares are approximate.", "A shell's centre is the mean energy of the middle 80% of its filled states, over all its element's atoms, and its marks are the means around their 10% and 90% points. Its count includes its share of the bonds, so a formally empty shell has one too.", "What a shell has below the lowest energy that is counted, as in the 2s bands of N, O and F, is left out, so its count can be short.", "Energies are from the valence-band top, and states are counted down to −12 eV, or −17 for Sn 5s. A shell may have gaps between its marks, so its centre is a mean and needn't be a level. Weight in a distant band can pull a mark far out, and the centre too.", "The shares of the highest filled and the lowest empty state are means over any states that are degenerate with them. Those within 0.3 eV can differ, since a flatter band nearby can outweigh that state.", "The rest of the states lies in shells that aren't named, such as most elements' outer s, or in no orbital, as between the atoms. Most metals' empty p shells aren't projected on, so their neighbours' counts and shares take in part of that weight.", "These states are calculated without spin–orbit coupling, which would split Sn 5p.", "The remaining notes are on the crystal's structure and ground state.", "r²SCAN can choose the wrong magnetic order, or give one to a crystal that really has none."], "caution": "The crystal's structure or ground state is in some doubt; see the notes after the results.", "values": {"filled_shells": {"Ag 4d": {"electrons_per_atom": 9.3, "centre_eV": -2.22, "lower_mark_eV": -4.6, "upper_mark_eV": -0.6}, "Sn 5s": {"electrons_per_atom": 0.5, "centre_eV": -7.31, "lower_mark_eV": -7.4, "upper_mark_eV": -5.2}, "Sn 5p": {"electrons_per_atom": 0.6, "centre_eV": -4.77, "lower_mark_eV": -5.8, "upper_mark_eV": -2.7}, "F 2p": {"electrons_per_atom": 5.6, "centre_eV": -3.19, "lower_mark_eV": -5.3, "upper_mark_eV": -1.4}}, "shares_within_0.3_eV_of_the_valence_band_top_percent": {"Ag 4d": 56, "F 2p": 42, "the rest": 1}, "shares_within_0.3_eV_of_the_conduction_band_bottom_percent": {"Ag 4d": 59, "F 2p": 36, "the rest": 4}, "shares_of_the_highest_filled_state_percent": {"Ag 4d": 56, "F 2p": 43, "the rest": 1}, "shares_of_the_lowest_empty_state_percent": {"Ag 4d": 62, "F 2p": 32, "Sn 5p": 1, "the rest": 5}}, "structure": {"cell": {"a": 9.144, "b": 7.233, "c": 4.759, "beta": 101.72}, "sites": [["Ag", "4i", 0.359, 0, 0.7135], ["Sn", "2a", 0, 0, 0], ["F", "4i", 0.1289, 0, 0.7099], ["F", "4i", 0.4163, 0, 0.2379], ["F", "8j", 0.1312, 0.1904, 0.2151]], "relaxed_in": "r²SCAN", "starting_structure": "a calculated one from the Alexandria database"}, "ground_state": {"method": "r²SCAN", "program": "our DFT code", "energy_above_hull_meV_per_atom": 33, "magnetic_order": "antiferromagnetic"}, "notes_on_the_results": {"notes": ["The remaining notes are on the crystal's structure and ground state.", "In rougher runs, whose k-points may differ, another magnetic order has nearly the lowest one's energy, and a gap in r²SCAN that is about 0.3 eV narrower.", "Without a U, the gap in r²SCAN of a compound with moments on an open d shell can be several times too narrow."]}, "run_times": {"this_property": ["Our DFT code, r²SCAN single point with density of states (22 atoms, 5×5×5 k-mesh, 10×10×10 k-mesh for the density of states, spin-polarised): 67 s on 16 vCPUs (AMD EPYC)."]}}